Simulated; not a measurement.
{"formula": "WMo", "space_group": "Cmmm", "property": "surface energy and work function", "of": {"face": "(0 0 1)", "terminations": ["W, with Mo at 2.23 Å beneath it as cut", "Mo, with W at 2.23 Å beneath it as cut"]}, "method": {"name": "r²SCAN on a slab", "program": "dft", "known_error": "In our r²SCAN tests, work functions were 0.2 eV too low on average and up to 0.7 (37 faces of 16 crystals), and five elements' mean surface energies within 21% of measurement; compounds' are untested."}, "notes": ["The surface stress is rough: in our test on one face of a metal, it went from 0.8 to 1.9 N/m with the mesh and the thickness.", "The cut breaks 56.6 W–Mo (2.74 to 3.16 Å) bonds per nm², for the two new faces together.", "The slab's two sides differ, so its energy and stress are their means, and any pair of numbers is in the order of the terminations.", "The slab is bare and stoichiometric. A learned potential (PET-OMat) chose its cut and starting positions, from which r²SCAN relaxed it, with its middle held. A reconstruction may have been missed, and no other thickness was tried.", "The values leave out spin–orbit coupling."], "structure": {"cell": {"a": 3.159, "b": 4.471, "c": 4.468}, "sites": [["W", "2a", 0, 0, 0], ["Mo", "2c", 0.5, 0, 0.5]], "relaxed_in": "r²SCAN", "starting_structure": "a calculated one from the Materials Project", "slab": {"atoms": 6, "thickness_A": 13.4, "surface_cell": {"a": 2.74, "b": 2.74, "gamma": 109.5}}}, "values": {"mean_surface_energy_J_per_m2": 3.27, "work_function_eV": [4.87, 4.54], "mean_tensile_surface_stress_averaged_over_directions_N_per_m": 3.6, "outer_atoms_move_out_from_slab_middle_A": [{"W": -0.08}, {"Mo": -0.09}]}, "ground_state": {"method": "r²SCAN", "program": "dft", "energy_above_hull_meV_per_atom": 7, "magnetic_order": "none"}, "notes_on_the_results": {"notes": ["The remaining notes are on the crystal's structure and ground state.", "The crystal lies 7 meV per atom above another structure of this formula, one from OQMD in space group Pm-3m."]}, "run_times": {"this_property": ["The learned potential PET-OMat, first guess at the structure, which DFT may not use (2 atoms): 8 s on 4 vCPUs (Intel Xeon).", "The learned potential PET-OMat, screening and relaxations of candidate slabs, 3 runs (at most 112 atoms): from 18 s (1 face) to 67 s (12 faces) on 16 vCPUs (AMD EPYC), summing to 1.9 min.", "r²SCAN relaxation in a fixed cell, 2 runs (cell with vacuum, 4 steps): 25 s (6 atoms, 196 k-points) and 39 s (14 atoms, 108 k-points) on 4 vCPUs (Intel Xeon).", "r²SCAN relaxation in a fixed cell (12 atoms, 126 k-points, cell with vacuum, 5 steps): 27 s on 16 vCPUs (AMD EPYC).", "r²SCAN single point, 5 runs: from 11 s (6 atoms, 400 k-points, cell with vacuum) to 64 s (14 atoms, 234 k-points, cell with vacuum) on 4 vCPUs, summing to 2.1 min.", "r²SCAN single point (12 atoms, 260 k-points, cell with vacuum): 27 s on 16 vCPUs (AMD EPYC).", "Together these used 58 vCPU-minutes.", "These runs were for 3 cuts of its faces together."]}}